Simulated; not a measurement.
{"formula": "Sc2AlN", "space_group": "P6_3/mmc", "property": "plasma frequency and Fermi velocity", "method": {"name": "r²SCAN", "program": "The DFT code and BoltzTraP2 26.3.1", "known_error": "In our tests on 28 metals, its plasma frequencies missed the measured ones by 13% in the median and were mostly too high, most of all in the magnets Fe and FeSn, at 1.7 and 2.6 times the measured."}, "notes": ["BoltzTraP2 interpolated the bands from 770 irreducible k-points. The sums over the Fermi surface are at 300 K, without spin–orbit coupling. The plasma frequency is Drude's, unscreened. All electrons are taken to have one mean free path λ, which isn't calculated. Correlations that make electrons heavier are left out."], "structure": {"cell": {"a": 3.206, "c": 14.488}, "sites": [["Sc", "4f", "1/3", "2/3", 0.5848], ["Al", "2c", "1/3", "2/3", 0.25], ["N", "2a", 0, 0, 0]], "relaxed_in": "r²SCAN", "starting_structure": "a calculated one from the Alexandria database"}, "values": {"plasma_frequency_eV": 4.16, "rms_fermi_velocity_1e5_m_per_s": 4.42, "resistivity_times_mean_free_path_1e-16_ohm_m2": 13.5, "lowest_plasma_frequency_eV": 2.02, "highest_plasma_frequency_eV": 4.89, "resistivity_times_mean_free_path_along_best_axis_1e-16_ohm_m2": 9.9, "resistivity_times_mean_free_path_along_worst_axis_1e-16_ohm_m2": 48.0}, "ground_state": {"method": "r²SCAN", "program": "dft", "energy_above_hull_meV_per_atom": 118, "magnetic_order": "none"}, "notes_on_the_results": {"notes": ["The plasma frequency is 4.89 eV in the ab plane and 2.02 along c, with a root mean square of 4.16. On their own k-mesh, these sums have 0.55 states per eV and atom at the Fermi level.", "The resistivity times λ is 9.90 × 10⁻¹⁶ Ω m² in the ab plane and 48.0 along c, with a harmonic mean of 13.5."]}, "run_times": {"this_property": ["r²SCAN single point with band energies, 2 runs (8 atoms, 432 k-points): 12 s (bands at 81 k-points) and 12 s (bands at 132 k-points) on 4 vCPUs (AMD EPYC).", "r²SCAN single point with band energies, 5 runs (8 atoms, 432 k-points): from 6 s to 11 s (both of those: bands at 320 k-points) on 16 vCPUs (AMD EPYC), summing to 41 s.", "BoltzTraP2, band interpolation and Boltzmann transport, 4 runs (8 atoms, 4 bands): from 5 s (81 irreducible k-points) to 10 s (770 irreducible k-points) on 4 vCPUs (AMD EPYC), summing to 26 s.", "Together these used 14 vCPU-minutes."]}}